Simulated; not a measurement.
{"formula": "Gd3MnB7", "space_group": "Cmcm", "property": "plasma frequency and Fermi velocity", "method": {"name": "r²SCAN", "program": "The DFT code and BoltzTraP2 26.3.1", "known_error": "In our tests on 28 metals, its plasma frequencies missed the measured ones by 13% in the median and were mostly too high, most of all in the magnets Fe and FeSn, at 1.7 and 2.6 times the measured."}, "notes": ["BoltzTraP2 interpolated the bands from 372 irreducible k-points. The sums over the Fermi surface are at 300 K, without spin–orbit coupling. The plasma frequency is Drude's, unscreened. All electrons are taken to have one mean free path λ, which isn't calculated. Correlations that make electrons heavier are left out.", "These are the figures of the magnetic order that is given, and can change much with that order.", "The remaining notes are on the crystal's structure and ground state.", "r²SCAN can give a metal moments that are too large, or that the real one lacks, and can choose the wrong order."], "structure": {"cell": {"a": 3.424, "b": 16.007, "c": 9.43}, "sites": [["Gd", "4c", 0, 0.244, 0.25], ["Gd", "8f", 0, 0.1049, 0.5621], ["Mn", "4c", 0, 0.0554, 0.25], ["B", "4c", 0, 0.4633, 0.25], ["B", "8f", 0, 0.2733, 0.5301], ["B", "8f", 0, 0.3689, 0.6527], ["B", "8f", 0, 0.4769, 0.5989]], "relaxed_in": "r²SCAN", "starting_structure": "a calculated one from the Materials Project"}, "values": {"plasma_frequency_eV": 2.22, "rms_fermi_velocity_1e5_m_per_s": 2.92, "resistivity_times_mean_free_path_1e-16_ohm_m2": 31.2, "lowest_plasma_frequency_eV": 1.9, "highest_plasma_frequency_eV": 2.62, "resistivity_times_mean_free_path_along_best_axis_1e-16_ohm_m2": 23.1, "resistivity_times_mean_free_path_along_worst_axis_1e-16_ohm_m2": 40.0, "spin_polarisation_of_current_percent": 13}, "ground_state": {"method": "r²SCAN", "program": "dft", "energy_above_hull_meV_per_atom": 13, "magnetic_order": "ferrimagnetic"}, "notes_on_the_results": {"notes": ["The plasma frequency is 2.62 eV along a, 2.08 along c and 1.90 along b, with a root mean square of 2.22.", "The resistivity times λ is 23.1 × 10⁻¹⁶ Ω m² along a, 35.9 along c and 40.0 along b, with a harmonic mean of 31.2.", "The mean plasma frequency is 1.67 eV for the majority spin and 1.46 eV for the minority spin, which add in squares. In these sums the two spins have 0.15 and 0.11 states per eV and atom, with root-mean-square velocities of 2.88 and 2.98 × 10⁵ m/s. With one relaxation time, the current's spin polarisation is 13%, in favour of the majority spin."]}, "run_times": {"this_property": ["r²SCAN single point with band energies, 8 runs (22 atoms, 432 k-points, spin-polarised): from 39 s (bands at 160 k-points) to 65 s (bands at 159 k-points) on 16 vCPUs (AMD EPYC), summing to 7.5 min.", "BoltzTraP2, band interpolation and Boltzmann transport, 3 runs (22 atoms): from 3 s (10 bands, 64 irreducible k-points) to 4 s (10 bands, 372 irreducible k-points) on 4 vCPUs (AMD EPYC), summing to 11 s.", "Together these used 2.0 vCPU-hours."]}}